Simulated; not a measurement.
{"formula": "BaIrGeBi", "space_group": "P4/nmm", "property": "electric field gradients and quadrupole couplings", "method": {"name": "r²SCAN+rVV10", "program": "dft", "known_error": "These runs use's own PAW data, which differ from the ground state's."}, "notes": ["Spin–orbit coupling is left out, which can move the gradients at and beside Ir and Bi. In our tests it moved some heavy elements' by next to nothing, and Bi's in Bi₂Se₃ by over half."], "caution": "Some of these results are doubtful; see the notes after them.", "structure": {"origin_choice": 2, "cell": {"a": 4.318, "c": 11.745}, "sites": [["Ba", "2c", 0.25, 0.25, 0.2424], ["Ir", "2a", 0.75, 0.25, 0], ["Ge", "2c", 0.25, 0.25, 0.8948], ["Bi", "2b", 0.75, 0.25, 0.5]], "relaxed_in": "r²SCAN+rVV10", "starting_structure": "a calculated one from the Alexandria database"}, "values": {"sites": {"Ba": {"Vzz_1e21_V_per_m2": -8.52, "asymmetry": 0.0, "isotope": "137Ba", "quadrupole_coupling_size_MHz": 48.6, "highest_NQR_line_MHz": 24.3}, "Ir": {"Vzz_1e21_V_per_m2": 7.14, "asymmetry": 0.0, "isotope": "191Ir", "quadrupole_coupling_size_MHz": 141, "highest_NQR_line_MHz": 70.5}, "Ge": {"Vzz_1e21_V_per_m2": -2.68, "asymmetry": 0.0, "isotope": "73Ge", "quadrupole_coupling_size_MHz": 12.7, "highest_NQR_line_MHz": 2.12}, "Bi": {"Vzz_1e21_V_per_m2": -86.4, "asymmetry": 0.0, "Vzz_axis": "along c", "isotope": "209Bi", "quadrupole_coupling_size_MHz": 882, "highest_NQR_line_MHz": 147}}}, "ground_state": {"method": "r²SCAN+rVV10", "program": "dft", "energy_above_hull_meV_per_atom": 92, "magnetic_order": "none"}, "notes_on_the_results": {"notes": ["The gradients are for atoms at rest. Vzz is the tensor's principal value of largest size. A coupling is the size of eQVzz/h, for the isotope's tabulated quadrupole moment Q (Stone, IAEA, INDC(NDS)-0833, 2021, and for Bi arXiv:2503.19488).", "By Löwdin's projections in the DFT code, Bi's p orbital along the axis of Vzz holds 1.39 electrons, and the two across it 0.97 each on average. These counts move charge from anions to cations, so they compare only between sites with like neighbours, and to about 0.03 electron. In our tests such counts followed large changes of a gradient, but not always those of about 10%.", "The gradient at Ir is less sure than the known error says.", "At Ba, Ir and Ge, a coarser mesh of k-points may change the gradient by up to a quarter, or by 0.04 × 10²¹ V/m² where it is small."]}, "run_times": {"this_property": ["r²SCAN+rVV10 single point with electric field gradients (8 atoms, 1,800 k-points): 58 s on 4 vCPUs (Intel Xeon).", "r²SCAN+rVV10 single point with electric field gradients on a coarser k-mesh as a check (8 atoms, 864 k-points): 31 s on 4 vCPUs (Intel Xeon).", "r²SCAN+rVV10 single point (8 atoms, 384 k-points): 36 s on 4 vCPUs (Intel Xeon).", "Together these used 8.3 vCPU-minutes."]}}